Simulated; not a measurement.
{"formula": "Pt2HfSn", "space_group": "Cmcm", "property": "orbital make-up of the electronic states", "method": {"name": "r²SCAN, with Löwdin's projections of the states", "program": "our DFT code", "known_error": "In our tests on 61 crystals, our DFT code and VASP agreed within 0.05 eV on a centre and 1 point on a share nine times in ten, but another choice of orbitals often changes a share by 10 to 60% of itself, and typically moves a centre by 0.1 eV, or by 0.3 for an early metal's d and 0.7 for a metal's p."}, "notes": ["Our DFT code projects the states on free atoms' orbitals, made orthogonal by Löwdin's method, and our own script averages over energy, so counts and shares are approximate.", "A shell's centre is the mean energy of the middle 80% of its filled states, over all its element's atoms, and its marks are the means around their 10% and 90% points. Its count includes its share of the bonds, so a formally empty shell has one too.", "Energies are from the Fermi level, and states are counted down to −12 eV, or −17 for Hf 5d, Sn 5s and Sn 5p. A shell may have gaps between its marks, so its centre is a mean and needn't be a level. Weight in a distant band can pull a mark far out, and the centre too.", "Densities of states are of both spins, and are converged to about 5%, except beside narrow peaks and in dips. Those at the Fermi level are averaged over about 0.1 eV, so beside a steep edge they take in its tail.", "The rest of the states lies in shells that aren't named, such as most elements' outer s, or in no orbital, as between the atoms. Most metals' empty p shells aren't projected on, so their neighbours' counts and shares take in part of that weight.", "These states are calculated without spin–orbit coupling, which would split Hf 5d, Pt 5d and Sn 5p."], "structure": {"cell": {"a": 3.37, "b": 12.854, "c": 6.958}, "sites": [["Pt", "8f", 0, 0.1082, 0.0416], ["Hf", "4c", 0, 0.4743, 0.25], ["Sn", "4c", 0, 0.7432, 0.25]], "relaxed_in": "r²SCAN", "starting_structure": "a calculated one from the Alexandria database"}, "values": {"filled_shells": {"Pt 5d": {"electrons_per_atom": 9.0, "centre_eV": -3.93, "lower_mark_eV": -5.7, "upper_mark_eV": -2.0}, "Hf 5d": {"electrons_per_atom": 2.9, "centre_eV": -3.56, "lower_mark_eV": -6.2, "upper_mark_eV": -0.6}, "Sn 5s": {"electrons_per_atom": 1.5, "centre_eV": -7.79, "lower_mark_eV": -10.3, "upper_mark_eV": -2.1}, "Sn 5p": {"electrons_per_atom": 2.7, "centre_eV": -3.84, "lower_mark_eV": -7.5, "upper_mark_eV": -0.7}}, "states_at_the_fermi_level_per_eV_per_atom": 0.41, "mean_states_per_eV_per_atom_in_ranges_from_the_fermi_level": {"−1.5 to 0 eV": 0.44, "−0.3 to 0 eV": 0.41, "0 to 0.3 eV": 0.36, "0 to 1.5 eV": 0.47}, "shares_at_the_fermi_level_percent": {"Hf 5d": 34, "Pt 5d": 28, "Sn 5p": 20, "Sn 5s": 4, "the rest": 14}, "states_at_the_fermi_level_per_eV_per_atom_of_its_element": {"Pt 5d": 0.22, "Hf 5d": 0.55, "Sn 5s": 0.063, "Sn 5p": 0.33}}, "ground_state": {"method": "r²SCAN", "program": "our DFT code", "energy_above_hull_meV_per_atom": 119, "magnetic_order": "none"}, "notes_on_the_results": {"notes": ["Within 1.5 eV of the Fermi level the density of states, per eV and atom and averaged over about 0.1 eV, is highest (0.96) at +1.45 eV. Within 1.5 eV of the Fermi level it is lowest (0.25) at +0.50 eV."]}, "run_times": {"this_property": ["Our DFT code, r²SCAN single point with density of states (8 atoms, 605 k-points, 4,000-point k-mesh for the density of states): 28 s on 16 vCPUs (AMD EPYC)."]}}